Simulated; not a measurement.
{"formula": "LaMgPdGe2", "space_group": "I-4m2", "property": "optical response and colour of a metal", "method": {"name": "r²SCAN", "program": "dft", "known_error": "In our tests on 21 metals, its reflectance near 633 nm missed the measured one by 4 percentage points in the median, but by 19 to 28 in copper, TiN and AuAl₂, and in an earlier test by 38 in VN."}, "notes": ["The spectrum is that of independent particles, without local fields or spin–orbit coupling. The free electrons' damping isn't calculated, but taken as 0.1 eV. The transitions between bands are smeared by 0.1 eV, and their lifetimes, which would smooth peaks and dips, are left out.", "A reflectance is a flat surface's at normal incidence, and the colour is that of its mirror reflection in daylight. They and ε are means over polarisations. The film is free-standing and has that mean ε, and the sunlight is AM1.5G. The sphere is far smaller than the wavelength, and a value for a range is a mean over photon energy.", "r²SCAN misplaces the f levels of La, so the transitions from or to them are unreliable.", "The lowest plasmon is taken as the first energy at which ε₁ rises through zero with an ε₂ under 2, or under 5 if that zero is sharp. The strongest peak of energy loss can lie far higher. Over 8 eV ε₁ often grazes zero, so the plasmon can be many eV wide, and another zero could have counted. Its energy hasn't been tested against measurement."], "structure": {"cell": {"a": 4.265, "c": 11.148}, "sites": [["La", "2a", 0, 0, 0], ["Mg", "2c", 0, 0.5, 0.25], ["Pd", "2d", 0, 0.5, 0.75], ["Ge", "4e", 0, 0, 0.3882]], "relaxed_in": "r²SCAN", "starting_structure": "a calculated one from the Open Quantum Materials Database"}, "values": {"unscreened_plasma_energy_of_free_electrons_eV": 3.86, "least_unscreened_plasma_energy_over_polarisations_eV": 3.48, "polarisation_of_plasmon_and_onset": "across c", "lowest_plasmon_eV": 14.63, "interband_onset_eV": 0.35, "reflectance_percent": {"450 nm": 48, "550 nm": 47, "633 nm": 45, "650 nm": 45}, "permittivity_at_633_nm": {"ε1": 3.6, "ε2": 15}, "interband_ε2": {"0.5 eV": 5.4, "0.75 eV": 21, "1 eV": 36, "1.25 eV": 24, "1.5 eV": 21, "2 eV": 15, "3 eV": 13, "5 eV": 9.8}, "colour_CIELAB": {"L*": 74, "a*": -1, "b*": -2, "C*": 2}, "sunlight_absorbed_by_an_opaque_piece_percent": 49, "daylight_through_a_10_nm_film_percent": 28, "width_of_hyperbolic_range_eV": 0.0, "absorption_of_a_small_sphere_in_water_um2_per_um3": {"400 to 700 nm": 15, "700 to 1350 nm": 6.6}, "mean_interband_ε2_from_800_to_2500_nm": 23}, "ground_state": {"method": "r²SCAN", "program": "dft", "energy_above_hull_meV_per_atom": 0, "magnetic_order": "none"}, "notes_on_the_results": {"notes": ["The free electrons' plasma energy is 3.86 eV (4.0 across c and 3.5 along c). The plasmon is given for light polarised across c, where the crystal conducts best. That polarisation's ε₁ first rises through zero at 0.64 eV, but with an ε₂ of 20 that is too damped to count as a plasmon. The lowest zero that is sharp, or has little loss, is the plasmon at 14.63 eV.", "Up to 8 eV, the mean ε₂ of the transitions between bands has local peaks of 36 at 1.0 eV and 9.8 at 5.0 eV. For light polarised across c, the ε₂ of the transitions between bands first reaches 1 at 0.35 eV. A clear window, in which it stays under 1 just above the plasmon, is looked for only where the plasmon lies under 5 eV.", "At 633 nm, by axis, ε is 6.4 + 12i across c and −1.8 + 22i along c. Depending on the polarisation, it reflects 39% across c and 57% along c, a contrast of 18 points.", "The absorption of a small sphere of it in water has no strong, clear peak between 0.5 and 5 eV, but rises to 47 μm² per μm³ by 5 eV. The sphere's plasmon needs ε₁ near −3.5 and a small ε₂.", "From 1.63 eV to 3.31 eV, ε₁ is negative for one polarisation and positive for another, and that is the widest of several such stretches. But to count as hyperbolic it has to be larger in size than ε₂ in both, and no such range is 0.05 eV wide. Within that stretch it comes nearest at 3.00 eV, where ε is 2.7 + 13i across c and −4.1 + 12i along c."]}, "run_times": {"this_property": ["r²SCAN single point with independent-particle optics (5 atoms, 576 k-points, 47 empty bands): 4.9 min on 4 vCPUs (AMD EPYC)."]}}